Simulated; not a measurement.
{"formula": "Fe2NiSi", "space_group": "F-43m", "property": "relaxed structure and formation energy", "method": {"name": "r²SCAN", "program": "dft", "known_error": "On magnetic metals in our tests, it missed measured formation enthalpies by 0.08 eV per atom and volumes by 2% on average."}, "notes": ["A learned potential took the relaxation's first steps, and DFT finished it. No distortion of lower symmetry was looked for, except any that an order of spins or orbitals brings, so the crystal may be unstable against one.", "The hull is built from a list of measured and predicted phases of these elements, in the same method. Most of those were relaxed by a learned potential and then loosely by DFT, which in a few left the potential's cell as it was.", "In our tests the cohesive energies of 22 transition metals missed by 0.4 eV per atom on average, and a compound carries its elements' errors in proportion.", "The states at the Fermi level are averaged over about 0.1 eV.", "A label such as Fe1 counts that element's sites, in the structure's order.", "The formation energy is relative to ferromagnetic bcc Fe, ferromagnetic fcc Ni and diamond Si.", "The relaxed crystal is itself among the listed phases, one from the Materials Project.", "r²SCAN puts the magnetic metals Cr, Fe and Co too low in energy beside many of their compounds, so one that has been made can seem unstable, most of all where that element is among its competing phases. In our tests, the formation energies of CoSb, Co₂P, Zr₂Co, HfCo₂, FeGe, FeSi and Cr₃Si lay about 0.1 to 0.2 eV per atom above measured ones, but those of Pt's alloys with Cr or Fe (CrPt₃, FePt, FePt₃ and Fe₃Pt) lay about as far below.", "r²SCAN can give a metal moments that are too large, or that the real one lacks, and can choose the wrong order."], "values": {"formation_energy_eV_per_atom": -0.304, "energy_above_hull_meV_per_atom": 13, "cohesive_energy_eV_per_atom": 4.97, "band_gap_eV": 0.0, "states_at_fermi_level_per_eV_per_atom": 0.43, "unenhanced_sommerfeld_coefficient_mJ_per_K2_per_mol_of_atoms": 1.02, "density_g_per_cm3": 7.41, "volume_Å3_per_atom": 11.12, "magnetic_order": "ferromagnetic", "kind_of_order_is_decided_in_this_method": true, "net_moment_μB_per_formula_unit": 5.43, "dimensions_of_bonding": 3, "is_polar": false, "nearest_neighbours_Å": {"Fe–Fe": 2.44, "Fe–Ni": 2.44, "Fe–Si": 2.44}, "neighbours": {"Fe1": "4 Fe at 2.44 Å, 4 Si at 2.44 Å and 6 Ni at 2.81 Å", "Fe2": "4 Ni at 2.44 Å, 4 Fe at 2.44 Å and 6 Si at 2.81 Å", "Ni": "10 Fe (4 at 2.44 and 6 at 2.81 Å) and 4 Si at 2.44 Å", "Si": "10 Fe (4 at 2.44 and 6 at 2.81 Å) and 4 Ni at 2.44 Å"}, "shortest_distances_of_other_pairs_Å": {"Ni–Ni": 3.98, "Si–Si": 3.98}, "lowest_mixture_of_other_formulas": [{"formula": "Fe5NiSi2", "space_group": "P-4m2", "share_of_atoms": 0.571, "formation_energy_eV_per_atom": -0.275, "structure_is_by_analogy": true}, {"formula": "Ni2Si", "space_group": "Pnma", "share_of_atoms": 0.268, "formation_energy_eV_per_atom": -0.529, "structure_is_from": "the Materials Project"}, {"formula": "Fe8Si", "space_group": "C2/m", "share_of_atoms": 0.161, "formation_energy_eV_per_atom": -0.115, "structure_is_from": "our own calculations"}], "energy_above_that_mixture_meV_per_atom": 13}, "measured": ["Measured: saturation moment per atom 1.025 μB (inverse Heusler, Hg2CuTi type, SQUID magnetometry)."], "structure": {"cell": {"a": 5.624}, "sites": [["Fe", "4a", 0, 0, 0], ["Fe", "4c", 0.25, 0.25, 0.25], ["Ni", "4b", 0.5, 0.5, 0.5], ["Si", "4d", 0.75, 0.75, 0.75]], "relaxed_in": "r²SCAN", "before_relaxation": {"source": "a calculated one from the Materials Cloud three-dimensional crystals database, as copied in the data set Massive Atomic Diversity", "space_group": "F-43m", "cell": {"a": 5.569}, "sites": [["Fe", "4a", 0, 0, 0], ["Fe", "4c", 0.25, 0.25, 0.25], ["Ni", "4b", 0.5, 0.5, 0.5], ["Si", "4d", 0.75, 0.75, 0.75]]}}, "notes_on_the_results": {"notes": ["Learned potentials relaxed some other structures of this formula and put them higher, and DFT didn't calculate them. The nearest is in space group Fm-3m, and is estimated to lie about 225 meV per atom higher."]}, "run_times": {"relaxation_and_ground_state": ["r²SCAN single point, 15 runs: from 3 s (4 atoms, 6×6×6 k-mesh, spin-polarised) to 90 s (16 atoms, 256 k-points, spin-polarised, light settings) on 4 vCPUs, summing to 6.2 min.", "r²SCAN single point, 2 runs (spin-polarised): 10 s (8 atoms, 1,323 k-points) and 20 s (16 atoms, 256 k-points, light settings) on 16 vCPUs (AMD EPYC).", "r²SCAN relaxation (4 atoms, 1,024 k-points, spin-polarised, 4 steps): 19 s on 4 vCPUs (AMD EPYC).", "r²SCAN relaxation, 3 runs (spin-polarised): from 20 s (8 atoms, 500 k-points, 6 steps) to 2.1 min (8 atoms, 490 k-points, 8 steps) on 16 vCPUs (AMD EPYC), summing to 2.8 min.", "r²SCAN single point with band energies, 2 runs (4 atoms, 17×17×17 k-mesh, spin-polarised): 35 s (bands at 25 k-points) and 61 s (bands at 177 k-points) on 4 vCPUs.", "Together these used 85 vCPU-minutes."]}}